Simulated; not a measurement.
{"formula": "ZrIr2Zn", "space_group": "P4/mmm", "property": "Bader charges", "method": {"name": "r²SCAN, with Bader's analysis of the density", "program": "our DFT code", "known_error": "In our tests on over 100 crystals, our DFT code's and VASP's mean charges of an element differed by 0.01 e in the median, and by about 0.3 e at most, in perchlorates, where our DFT code's match a calculation with all the electrons."}, "notes": ["A Bader charge is not an oxidation state: in a salt it's usually smaller, and in an alloy it also counts how the atoms share the space.", "Our own script averages the atoms' charges, and gives any maximum of the density on a bond between two like atoms of a non-metal or metalloid to those atoms.", "Electrons between the atoms, as in an electride, count as an atom's unless the density has a maximum there.", "The values leave out spin–orbit coupling."], "values": {"mean_charges_e": {"Zr": 1.81, "Ir": -1.15, "Zn": 0.5}, "mean_basin_volumes_Å3": {"Zr": 11.6, "Ir": 20.2, "Zn": 10.8}}, "structure": {"cell": {"a": 3.243, "c": 5.97}, "sites": [["Zr", "1a", 0, 0, 0], ["Ir", "2h", 0.5, 0.5, 0.2634], ["Zn", "1b", 0, 0, 0.5]], "relaxed_in": "r²SCAN", "starting_structure": "a calculated one from the Open Quantum Materials Database"}, "ground_state": {"method": "r²SCAN", "program": "our DFT code", "energy_above_hull_meV_per_atom": 37, "magnetic_order": "none"}, "notes_on_the_results": {"notes": ["The remaining notes are on the crystal's structure and ground state.", "The crystal lies 37 meV per atom above another structure of this formula, one from the Materials Project in space group Fm-3m."]}, "run_times": {"this_property": ["Our DFT code, r²SCAN single point with Bader charges (4 atoms, 3,200 k-points): 28 s on 4 vCPUs (Intel Xeon)."]}}